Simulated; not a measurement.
{"formula": "Sr2IrPd3Sn4", "space_group": "P-4m2", "property": "optical response and colour of a metal", "method": {"name": "r²SCAN", "program": "dft", "known_error": "In our tests on 21 metals, its reflectance near 633 nm missed the measured one by 4 percentage points in the median, but by 19 to 28 in copper, TiN and AuAl₂, and in an earlier test by 38 in VN."}, "notes": ["The spectrum is that of independent particles, without local fields or spin–orbit coupling. The free electrons' damping isn't calculated, but taken as 0.1 eV. The transitions between bands are smeared by 0.1 eV, and their lifetimes, which would smooth peaks and dips, are left out.", "A reflectance is a flat surface's at normal incidence, and the colour is that of its mirror reflection in daylight. They and ε are means over polarisations. The film is free-standing and has that mean ε, and the sunlight is AM1.5G. The sphere is far smaller than the wavelength, and a value for a range is a mean over photon energy.", "The lowest plasmon is taken as the first energy at which ε₁ rises through zero with an ε₂ under 2, or under 5 if that zero is sharp. The strongest peak of energy loss can lie far higher. Over 8 eV ε₁ often grazes zero, so the plasmon can be many eV wide, and another zero could have counted. Its energy hasn't been tested against measurement."], "values": {"unscreened_plasma_energy_of_free_electrons_eV": 4.48, "least_unscreened_plasma_energy_over_polarisations_eV": 2.56, "polarisation_of_plasmon_and_onset": "across c", "lowest_plasmon_eV": 12.2, "interband_onset_eV": null, "reflectance_percent": {"450 nm": 47, "550 nm": 58, "633 nm": 66, "650 nm": 67}, "permittivity_at_633_nm": {"ε1": -9.6, "ε2": 11}, "interband_ε2": {"0.5 eV": 41, "0.75 eV": 46, "1 eV": 41, "1.25 eV": 30, "1.5 eV": 20, "2 eV": 10, "3 eV": 5.0, "5 eV": 6.7}, "plasmonic_quality_−ε1/ε2_at_633_nm": 0.88, "colour_CIELAB": {"L*": 81, "a*": 2, "b*": 12, "C*": 12}, "sunlight_absorbed_by_an_opaque_piece_percent": 36, "daylight_through_a_10_nm_film_percent": 42, "width_of_hyperbolic_range_eV": 0.0, "absorption_of_a_small_sphere_in_water_um2_per_um3": {"400 to 700 nm": 33, "700 to 1350 nm": 4.6}, "mean_interband_ε2_from_800_to_2500_nm": 36}, "structure": {"cell": {"a": 4.541, "c": 11.115}, "sites": [["Sr", "2g", 0, 0.5, 0.2455], ["Ir", "1a", 0, 0, 0], ["Pd", "1b", 0.5, 0.5, 0], ["Pd", "2g", 0, 0.5, 0.6357], ["Sn", "1c", 0.5, 0.5, 0.5], ["Sn", "1d", 0, 0, 0.5], ["Sn", "2g", 0, 0.5, 0.8766]], "relaxed_in": "r²SCAN", "starting_structure": "a calculated one from the Alexandria database"}, "ground_state": {"method": "r²SCAN", "program": "dft", "energy_above_hull_meV_per_atom": 18, "magnetic_order": "none"}, "notes_on_the_results": {"notes": ["The free electrons' plasma energy is 4.48 eV (5.2 across c and 2.6 along c). The plasmon is given for light polarised across c, where the crystal conducts best. That polarisation's ε₁ first rises through zero at 3.49 eV, but with an ε₂ of 5.1 that is too damped to count as a plasmon. The lowest zero that is sharp, or has little loss, is the plasmon at 12.20 eV.", "Up to 8 eV, the mean ε₂ of the transitions between bands has a local peak of 7.1 at 4.8 eV. For light polarised across c, the ε₂ of the transitions between bands is already over 1 at 0.3 eV, the lowest energy that is looked at, so no onset is given. A clear window, in which it stays under 1 just above the plasmon, is looked for only where the plasmon lies under 5 eV.", "At 633 nm, depending on the polarisation, it reflects 68% across c and 64% along c, a contrast of 4 points.", "Between 0.5 and 5 eV, a small sphere of it in water absorbs with its most prominent peak at 2.90 eV, where its cross-section for each volume is 52 μm² per μm³ and ε is −2.5 + 5.3i for the polarisation that absorbs most. The sphere's plasmon needs ε₁ near −3.5 and a small ε₂.", "From 5.04 eV to 6.00 eV, ε₁ is negative for one polarisation and positive for another, and that is the widest of several such stretches. But to count as hyperbolic it has to be larger in size than ε₂ in both, and no such range is 0.05 eV wide. Within that stretch it comes nearest at 5.32 eV, where ε is 0.52 + 5.5i across c and −0.88 + 7.5i along c."]}, "run_times": {"this_property": ["r²SCAN single point with independent-particle optics (10 atoms, 256 k-points, 128-point k-mesh for the optics, 172 bands, k·p interpolation between the k-points): 3.5 min on 4 vCPUs (AMD EPYC)."]}}